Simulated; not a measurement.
{"formula": "BiFeO3", "space_group": "R3m", "property": "core-level shift in X-ray photoemission", "of": {"line": "Fe 2p", "reference": "LaFePO, in space group 129"}, "method": {"name": "r²SCAN without a U or spin–orbit coupling, with a core electron taken out of one atom in a supercell of 80 atoms, and the valence electrons relaxed (ΔSCF). Our own script subtracts the reference crystal's result", "program": "VASP 6.6.1, with our DFT code and pydefect 0.10.1 for a charged supercell's images", "known_error": "Our only tests on magnets were ten lines of Fe, Co, Ni, NiO, Co₃Sn₂S₂, CuBi₂O₄ and VN (to which r²SCAN gives moments), of which divalent Cu's lay 1.5 eV below the measured one, and the others from 0.7 below to 0.4 above, while in ionic oxides without moments most lines were about 1 eV too high."}, "notes": ["The hole leaves the supercell charged. The screening part includes a correction of +0.28 eV for its periodic images, with the electrons' permittivity of 6.8 to 7.7 that our DFT code gives in PBEsol+U.", "Counted from the valence band's top, as the known error's measurements of such crystals are too, a shift tells as much of that top as of the atom's charge. Counted from the Fermi level, as most spectra are, the line would lie higher by up to that top's real distance from the conduction band. The top is r²SCAN's, whose error differs between kinds of state, so a small shift between two crystals with unlike tops may be the functional's.", "A positive shift is a higher binding energy than the reference's. The initial-state part is from the level's depth in the ground state, and the screening part is positive where the hole is screened less well than in the reference. Satellites, vibrations and surfaces are left out.", "The level's depth is from the crystal's own cell, and the screening part from two runs of the supercell with the same settings, with the hole and without. There the hole's atom is a species of its own, and the others may have softer PAW files.", "The reference was calculated at its structure as relaxed in r²SCAN.", "The remaining notes are on the crystal's structure and ground state.", "A real form can lie above another if it is made at high pressure or temperature. DFT can also misrank two forms, as r²SCAN puts rutile above anatase, and hcp Co above bcc.", "In our tests on oxides, the gap in r²SCAN with a U missed measured ones by 0.5 eV on average, and was about as often too wide as too narrow.", "r²SCAN+U can choose the wrong magnetic order, or give one to a crystal that really has none."], "caution": "Some of these results are doubtful; see the notes after them.", "structure": {"cell": {"a": 5.625, "c": 7.113}, "sites": [["Bi", "3a", 0, 0, 0], ["Fe", "3a", 0, 0, 0.4245], ["O", "9b", 0.1575, 0.8425, 0.2181]], "relaxed_in": "r²SCAN+U (U = 2.5 eV on Fe)", "starting_structure": "a calculated one from the Materials Project"}, "values": {"binding_energy_shift_eV": null, "counted_from": "the valence band's top", "reference_counted_from": "the Fermi level"}, "ground_state": {"method": "r²SCAN+U", "program": "our DFT code", "energy_above_hull_meV_per_atom": 23, "magnetic_order": "antiferromagnetic"}, "notes_on_the_results": {"notes": ["With the hole, its atom's moment went from 3.7 to −0.3 μB, which is more than an electron that screens it could do. The electrons have probably ended in another spin state, so these numbers aren't counted as this crystal's values.", "These are the figures that aren't counted. Fe: 709.49 eV, which is 2.69 higher than in LaFePO: +0.99 from the level's depth in the ground state, and +1.71 from the screening of the hole.", "The spins were started in the crystal's antiferromagnetic order, but without its U. The reference, LaFePO, is calculated with no moments allowed, so any shift includes what the moments themselves do. The calculated moment on Fe, if it is real, would split the line into a multiplet. That is left out, since the level is averaged over both spins, so a spectrum's tallest peak may lie elsewhere.", "In r²SCAN, whose gaps are usually too narrow, the hole pulls an empty level down to the valence band, and 0.5 electrons fall into it. That makes the energy less sure than usual. If a real hole does so too, its line has satellites, and this is the energy of its best screened part.", "The remaining notes are on the crystal's structure and ground state.", "Another structure of this formula, a measured one (COD 2102909) in space group R3c, lies 20 meV per atom below the crystal."]}, "run_times": {"this_property": ["Our DFT code, PBEsol+U DFPT permittivity and Born charges with their ground state (10 atoms, 5×5×5 k-mesh, 6×6×6 k-mesh for the field's response in a reduced basis, spin-polarised): 2.4 min on 16 vCPUs (AMD EPYC).", "pydefect, image-charge correction: 3 s on 4 vCPUs (Intel Xeon).", "Its runs, timed or not, include those on its reference."]}}